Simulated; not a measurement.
{"formula": "Sr3NiInO6", "space_group": "C2/c", "property": "magnetic ground state among collinear orders", "method": {"name": "r²SCAN+U (U = 2.4 eV on Ni)", "program": "dft", "known_error": "On oxides and halides with a U in our tests, it told rightly whether a magnet has a net moment or is an antiferromagnet in 158 of 184, missed measured ordered moments by 0.3 μB on average, and gave an order to 10 of 11 that really have none. Its competing phases and elements may have used one too. Put on one zero, their energies agreed within 0.13 meV per atom in nine of ten, but about one magnetic run in fifty ended in another state."}, "notes": ["The moments are spins alone, and a site's is that within a sphere whose radius is about 0.4 of its atom's shortest bond.", "A label such as O2 counts that element's sites, in the structure's order.", "In our tests on oxides, the gap in r²SCAN with a U missed measured ones by 0.5 eV on average, and was about as often too wide as too narrow.", "With a U, an order of the d orbitals can distort a crystal far more than it really does."], "caution": "Some of these results are doubtful; see the notes after them.", "values": {"magnetic_order": "ferromagnetic", "kind_of_order_is_decided_in_this_method": false, "net_moment_μB_per_formula_unit": 1.0, "magnetisation_T": 0.078, "site_moments_μB": {"Ni": 0.98, "O2": -0.04, "O3": 0.09, "O1": -0.06}, "list_of_orders_from_another_structure_or_filling": [{"order": "parallel spins (1.2 μB on Ni)", "energy_meV_per_magnetic_atom": 0}, {"order": "spins opposed in none of the Ni–Ni pairs at 5.56 Å, 1/3 at 5.87 Å and 1/3 at 6.69 Å (1.2 μB on Ni)", "energy_meV_per_magnetic_atom": 14.1}, {"order": "spins opposed in all of the Ni–Ni pairs at 5.56 Å, all at 5.87 Å and none at 6.69 Å (1.2 μB on Ni)", "energy_meV_per_magnetic_atom": 15.7}, {"order": "spins opposed in half of the Ni–Ni pairs at 5.56 Å, half at 5.87 Å and 1/3 at 6.69 Å (1.2 μB on Ni)", "energy_meV_per_magnetic_atom": 25}]}, "structure": {"cell": {"a": 9.063, "b": 9.616, "c": 6.85, "beta": 92.45}, "sites": [["Sr", "4e", 0, 0.1192, 0.25], ["Sr", "8f", 0.1864, 0.4333, 0.3794], ["Ni", "4c", 0.25, 0.25, 0], ["In", "4e", 0, 0.7446, 0.25], ["O", "8f", 0.0696, 0.3469, 0.0452], ["O", "8f", 0.1258, 0.0929, 0.9135], ["O", "8f", 0.2221, 0.3214, 0.7048]], "relaxed_in": "r²SCAN+U (U = 2.4 eV on Ni)", "starting_structure": "a calculated one from the Materials Project"}, "ground_state": {"method": "r²SCAN+U", "program": "dft", "energy_above_hull_meV_per_atom": 0}, "notes_on_the_results": {"notes": ["By their coarse meshes of k-points, the list's energies can be several meV off.", "The runs in the list of orders had another structure, spin state or filling of the orbitals than the ground state, so their energies don't measure the coupling of its spins.", "The crystal's relaxation began in space group R-3c with 22 atoms in the primitive cell, and didn't keep that symmetry.", "The magnetic order is undecided, since the lowest states are too close to rank with confidence. One of them has opposed spins and no net moment, and the values are for another.", "This is the lowest state found from ten collinear starts. The list's distances and energies, per Ni, are from rougher runs with fewer k-points, on the structure to which parallel spins first relaxed. With the two compared states relaxed and with the full k-points, the best other state lies 0.5 meV per Ni higher. The gap depends on the order: in r²SCAN+U and on the same k-points, another state, with opposed spins and no net moment, has a gap that is 0.09 eV wider. The list leaves out further states, from +35 up.", "Parallel spins gain 174 meV per Ni on leaving the crystal's symmetry, under which the electrons share a degenerate level's orbitals equally. That comes from filling some of those orbitals rather than others, together with the distortion, and mostly from the filling if the atoms hardly move.", "The electrons with a U may settle in several states, and this is the lowest that a search found in this cell. The orbitals with a U have less symmetry than the starting structure, and the atoms were free to follow."]}}